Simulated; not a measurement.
{"series": "The residual resistivity of aluminides with Ag on sites of Al, about 3 for each 100 of all the crystal's sites", "what_changes": "the host", "about": "These values are gathered from the members' own records, and the series may have further members that aren't given here. A pair of members is compared in the methods that have both. The methods disagree on it if two put it in opposite orders, each by more than any stated margin, and it's otherwise too close to tell if one is within that margin. Signs are counted likewise. A percentage is null where the mean size is within the margin. Agreement between methods doesn't show that they're right.", "quantities": [{"quantity": "the residual resistivity, in µΩ·cm", "methods_and_checks": ["The Kubo–Greenwood formula on plane-wave DFT in VASP, with our own extrapolation from an added scattering rate η to none, in three random supercells of about 200 sites, with their atoms at rest after relaxations by a learned potential and then PBEsol. The cells' scatter leaves a value unsure by several per cent or more, in all the methods alike, so close members' order is unsure. We didn't calculate whether a crystal would hold so much disorder. We compared about 680 of our results with about 3 defects for each 100 sites, in PBEsol, with the dilute limit by another method and program, which they needn't match exactly. In hosts with ample carriers, about 530 defects with no spin gave a median of 0.99 times that limit, with four fifths between 0.78 and 1.22 times, and all between 0.3 and 2.5. Another 70 weak scatterers, whose limit is under 5 µΩ·cm, gave 0.8 to 2.3 times, and 34 that were run with spin 0.2 to 1.9. In semimetals and other hosts with few carriers, 46 gave 0.1 to 3.3 times. That leaves out the cases that we call unresolved and ten whose guests lay in another place, and no larger amount was compared. The functionals share these errors, so their spread is no bound on them. This method narrowly passed its lab check on crystals. r²SCAN (or PBEsol, for three with moments) was off by a factor of 1.32 on average, where our limit for passing is 1.35, against the measured residual resistivities of 21 crystals with 2 to 26% of vacancies or solutes. It gave 0.6 to 1.3 times the measured value, but 3.5 times for one nitride whose perfect crystal is unstable. It put in the right order all ten pairs that differ only in amount, and whose measured values differ by over 20%. None had interstitials or exchanged atoms, and none was of NiAl, TiN, Ru, Mo, Rh or Ir."], "members": [{"member": "Al3Sc (L12), with 2.9 for each 100 of all its sites, which is 4% of its Al sites", "r²SCAN": 15.1, "PBEsol": 14.8, "LDA": 14.9}, {"member": "CuAl2 (θ phase), with 2.9 for each 100 of all its sites, which is 4% of its Al sites", "r²SCAN": 9.5, "PBEsol": 8.5, "LDA": 8.2}, {"member": "NiAl (CsCl type), with 2.8 for each 100 of all its sites, which is 6% of its Al sites", "r²SCAN": 5.6, "PBEsol": 5.6, "LDA": 5.5}], "agreement": {"margin": 2.0, "all methods": {"on_each_member's_sign": {"agree": 3, "disagree": 0}, "on_each_pair's_order": {"agree": 3, "disagree": 0}}, "PBEsol against r²SCAN": {"on_each_member's_sign": {"agree": 3, "disagree": 0}, "on_each_pair's_order": {"agree": 3, "disagree": 0}, "mean_difference": -0.433, "mean_absolute_difference_as_percent_of_the_mean_size": 4.3, "mean_absolute_difference_in_changes_between_members_as_percent_of_their_mean_size": 10.5}, "LDA against r²SCAN": {"on_each_member's_sign": {"agree": 3, "disagree": 0}, "on_each_pair's_order": {"agree": 3, "disagree": 0}, "mean_difference": -0.533, "mean_absolute_difference_as_percent_of_the_mean_size": 5.3, "mean_absolute_difference_in_changes_between_members_as_percent_of_their_mean_size": 12.6}}}]}